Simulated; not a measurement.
{"material": "Two layers of Bi₂Te₃, parallel", "series": ["One layer on Bi₂Te₃, parallel, on a common lattice: the upper layer changes", "Bi₂Te₃ on one layer, parallel, on a common lattice: the lower layer changes", "Bilayers of one compound, of Bi₂Se₃'s type, with a centre of inversion: the compound changes"], "method": "Plane-wave PAW DFT in VASP, with static nuclei and a dipole correction, for a free-standing stack. It's relaxed in r²SCAN+rVV10 at 380 eV and 9×9 k-points, and again in each of rev-vdW-DF2, optB86b-vdW and LDA, on that method's own lattice. The lattice is the lone layer's. HSE06-D3(BJ) gives single points on the r²SCAN+rVV10 structures, at 350 eV and 6×6 k-points. Levels are generalised Kohn–Sham ones, on the mesh and the lines of symmetry, or for HSE06 on its mesh and at the main method's edges and valleys. Spin–orbit coupling is left out unless it's named, and starts with spin were tried in r²SCAN+rVV10. Each layer's type of structure is assumed, and it may never have been made in that form. The whole upper layer is shifted along the cell's long diagonal, and at each shift only its mean place in the plane is held. Each stacking keeps its symmetry, which in the hollows is threefold. Barriers and stresses are read from a Fourier series through those energies and slopes. Real bilayers switch by moving their walls, so the barrier gives no coercive field. The FFT grids are set by hand, so that compared runs share them, and VASP warns wherever one is under its accurate size.", "definitions": "In the eclipsed stacking the facing anions lie over each other, and the hollow ones are a third and two thirds of the cell's long diagonal from it. A stacking's letters are its planes' sites from the bottom, with capitals for the anions and a space between layers. Two layers are parallel if the sites run the same way from the first plane of each to its second. The binding energy is against the layers alone on the same lattice, per area of one interface, and a spacing is between the facing planes of atoms.", "known_errors": ["Against measurements, r²SCAN+rVV10's mean absolute error, as a share of their mean, is 16% for the steps of BN's and four dichalcogenides' parallel stacks of 2 to 6 layers (chiefly Wang et al., arXiv:2108.07659, and Cao et al., arXiv:2407.20303; 14 values, mostly too low; 18% in changes between like cases, with 13 of 16 the right way; mark met); 2.8% for a BN bilayer's steps up to 1.7 GPa (arXiv:2609.30491; 5 values, mostly too high; 13% in changes between like cases, with 10 of 10 the right way; mark met); 6% for the splittings at K between the layers of WSe₂ (2 values; 36% in changes between like cases, with 1 of 1 the right way; mark met); 7% for bilayers' shear modes (10 values, mostly too low; 29% in changes between like cases, with 4 of 4 the right way; mark met); 6% for their breathing modes (7 values, mostly too low; 48% in changes between like cases, with 5 of 5 the right way; mark met); 51% for a shear wall's width in WS₂ (Weston et al., arXiv:1911.12664, who don't define it; 1 value, too high; mark missed); 0.3% for hexagonal layers' lattice constants, against their bulk crystals' (11 values, mostly too high; 2.2% in changes between like cases, with 53 of 53 the right way; mark met); 1.6% for the distances between layers' middles, against their bulk crystals' (13 values, mostly too high; 3.4% in changes between like cases, with 67 of 67 the right way; mark met). The marks are our own, and were set beforehand.", "Barriers and binding energies weren't checked against measurements. In an early sample of these bilayers, the bridge's energy differs from the RPA's by 6% (40 cases, and 30% at worst) in r²SCAN+rVV10, and by 77% (40 cases, mostly above, and 124% at worst) in HSE06-D3(BJ). Neither the RPA nor HSE06-D3(BJ) has its own spacings, on which that energy depends steeply.", "The LDA has no long-range dispersion. Its binding energies in an early sample of bilayers differ from r²SCAN+rVV10's by 34% (144 cases, mostly below, and 50% at worst).", "In an early sample, Quantum ESPRESSO differs from VASP by 7% (47 cases, mostly below, and at worst −9.9 against +1.9 mV) in the step, and 11% (56 cases, mostly below, and 18% at worst) in the bridge's energy. Each such percentage is the sum of the differences' sizes over the sum of the values'. A later case can differ by more than the sample's worst.", "A Janus layer's own step differs between the codes through Quantum ESPRESSO's potentials, which were made for PBE. In one MoSSe layer its step is 11% under VASP's with PseudoDojo's and 5% over with SG15's, while harder potentials move VASP's by under 2%.", "Band edges and gaps weren't checked against measurements. These methods' gaps, HSE06's included, are usually under a free layer's quasiparticle gap.", "That coupling would move an edge on those atoms by tenths of an eV, and usually narrow the gap."], "layers_from_the_bottom": [{"layer": "Bi₂Te₃", "structure": "of Bi₂Se₃'s type", "r²SCAN+rVV10": {"own_lattice_constant_A": 4.37, "strain_percent": 0.0, "size_of_its_own_step_V": 0.0}}], "symmetry": "The pair has a centre of inversion at every shift, so no stacking has a dipole, and it isn't a sliding ferroelectric.", "lattice_constant_A": {"r²SCAN+rVV10": 4.37, "rev-vdW-DF2": 4.378, "optB86b-vdW": 4.367, "LDA": 4.31}, "binding_energy_in_the_lower_hollow_meV_per_A2": {"r²SCAN+rVV10": 18.91, "LDA": 19.54}, "stackings": {"first hollow": {"sites": "AbCaB CaBcA", "spacing_A": {"r²SCAN+rVV10": 2.987, "rev-vdW-DF2": 2.749, "optB86b-vdW": 2.753, "LDA": 2.555}, "upward_force_left_on_the_upper_layer_eV_per_A_per_cell": {"HSE06-D3(BJ)": -0.212}, "shear_mode_of_rigid_layers_per_cm": {"r²SCAN+rVV10": 12.2, "optB86b-vdW": 14.8, "LDA": 18.0}, "breathing_mode_of_rigid_layers_per_cm": {"r²SCAN+rVV10": 16.1, "rev-vdW-DF2": 18.4, "optB86b-vdW": 18.4, "LDA": 22.8}, "gap_eV": {"r²SCAN+rVV10": 0.899, "rev-vdW-DF2": 0.581, "optB86b-vdW": 0.607, "LDA": 0.507, "HSE06": 1.062}, "valence_and_conduction_edges_against_the_vacuum_above_eV": {"r²SCAN+rVV10": [-5.272, -4.372], "rev-vdW-DF2": [-5.21, -4.629], "optB86b-vdW": [-5.158, -4.55], "LDA": [-5.138, -4.63], "HSE06": [-5.393, -4.331]}, "their_places": {"r²SCAN+rVV10": ["0.04 of the way from Γ to K, with 50% and 50% on the layers from the bottom", "Γ, with 50% and 50% on the layers from the bottom"], "HSE06": ["0.04 of the way from Γ to K, with 50% and 50% on the layers from the bottom", "Γ, with 50% and 50% on the layers from the bottom"]}}, "second hollow": {"sites": "AbCaB AbCaB", "energy_over_the_first_hollow_meV_per_cell": {"r²SCAN+rVV10": 24.4, "HSE06-D3(BJ)": 74.7}, "spacing_A": {"r²SCAN+rVV10": 3.222, "rev-vdW-DF2": 3.075, "optB86b-vdW": 3.071, "LDA": 2.912}, "upward_force_left_on_the_upper_layer_eV_per_A_per_cell": {"HSE06-D3(BJ)": -0.163}, "shear_mode_of_rigid_layers_per_cm": {"r²SCAN+rVV10": 8.5, "optB86b-vdW": 8.7, "LDA": 9.3}, "breathing_mode_of_rigid_layers_per_cm": {"r²SCAN+rVV10": 17.3, "rev-vdW-DF2": 18.1, "optB86b-vdW": 18.2, "LDA": 20.6}, "gap_eV": {"r²SCAN+rVV10": 1.016, "rev-vdW-DF2": 0.69, "optB86b-vdW": 0.718, "LDA": 0.597, "HSE06": 1.183}, "valence_and_conduction_edges_against_the_vacuum_above_eV": {"r²SCAN+rVV10": [-5.37, -4.355], "rev-vdW-DF2": [-5.294, -4.604], "optB86b-vdW": [-5.245, -4.527], "LDA": [-5.196, -4.6], "HSE06": [-5.495, -4.312]}, "their_places": {"r²SCAN+rVV10": ["0.08 of the way from Γ to K, with 50% and 50% on the layers from the bottom", "Γ, with 50% and 50% on the layers from the bottom"], "HSE06": ["0.08 of the way from Γ to K, with 50% and 50% on the layers from the bottom", "Γ, with 50% and 50% on the layers from the bottom"]}}, "bridge": {"sites": "midway between the hollows", "energy_over_the_first_hollow_meV_per_cell": {"r²SCAN+rVV10": 40.69, "LDA": 85.79, "HSE06-D3(BJ)": 93.08}, "spacing_A": {"r²SCAN+rVV10": 3.282, "LDA": 2.921}, "upward_force_left_on_the_upper_layer_eV_per_A_per_cell": {"HSE06-D3(BJ)": -0.17}}, "eclipsed": {"sites": "AbCaB BcAbC", "energy_over_the_first_hollow_meV_per_cell": {"r²SCAN+rVV10": 135.25, "LDA": 196.98, "HSE06-D3(BJ)": 266.83}, "spacing_A": {"r²SCAN+rVV10": 3.997, "rev-vdW-DF2": 3.852, "optB86b-vdW": 3.849, "LDA": 3.716}, "upward_force_left_on_the_upper_layer_eV_per_A_per_cell": {"HSE06-D3(BJ)": -0.117}}}, "sliding_between_the_hollows": {"methods_agree_on_the_lower_hollow": "yes", "barrier_from_the_lower_hollow_meV_per_cell": {"r²SCAN+rVV10": 41.3, "LDA": 90.86}, "barrier_from_the_lower_hollow_meV_per_A2": {"r²SCAN+rVV10": 2.497, "LDA": 5.649}, "barrier_from_the_higher_hollow_meV_per_cell": {"r²SCAN+rVV10": 16.9, "LDA": 12.7}, "largest_shear_stress_out_of_the_lower_hollow_MPa": {"r²SCAN+rVV10": 475.0, "LDA": 1018.0}}, "r²SCAN+rVV10_along_the_long_diagonal": {"shift_from_the_eclipsed_stacking_A": [0.0, 1.261, 2.523, 3.154, 3.784, 4.415, 5.046, 6.307], "energy_meV_per_cell": [135.25, 93.4, 0.0, 22.17, 40.69, 35.4, 24.4, 94.38], "spacing_A": [3.997, 3.634, 2.987, 3.14, 3.282, 3.277, 3.222, 3.664]}, "r²SCAN+rVV10_structure_in_the_first_hollow": {"cell_A": [[3.7842, -2.1848, 0.0], [3.7842, 2.1848, 0.0], [0.0, 0.0, 33.0]], "fractional_positions": {"Te": "0.0000 0.0000 0.2255; 0.6667 0.6667 0.3400; 0.3333 0.3333 0.4547; 0.6667 0.6667 0.5453; 0.3333 0.3333 0.6600; 0.0000 0.0000 0.7745", "Bi": "0.3333 0.3333 0.2776; 0.0000 0.0000 0.4023; 0.0000 0.0000 0.5977; 0.6667 0.6667 0.7224"}}, "run_times": ["r²SCAN+rVV10 relaxation in VASP, 3 runs (5 atoms): 98 to 288 s each on 8 vCPUs (AMD EPYC, Intel Xeon).", "r²SCAN+rVV10 relaxation in VASP, 8 runs (10 atoms): 309 to 1,029 s each on 16 vCPUs (AMD EPYC, Intel Xeon).", "r²SCAN+rVV10 single point and bands in VASP, 2 runs (10 atoms): 278 to 311 s each on 32 vCPUs (AMD EPYC).", "r²SCAN+rVV10 single points in VASP, 2 runs (10 atoms): 670 to 794 s each on 16 vCPUs (AMD EPYC).", "rev-vdW-DF2 relaxation in VASP, 5 runs (5 to 10 atoms): 75 to 686 s each on 8 vCPUs (AMD EPYC, Intel Xeon).", "rev-vdW-DF2 relaxation in VASP, 5 runs (10 atoms): 407 to 1,027 s each on 16 vCPUs (AMD EPYC, Intel Xeon).", "rev-vdW-DF2 single point and bands in VASP, 2 runs (10 atoms): 153 to 183 s each on 16 vCPUs (AMD EPYC).", "rev-vdW-DF2 single point and bands with spin–orbit coupling in VASP, 2 runs (10 atoms): 559 to 653 s each on 32 vCPUs (AMD EPYC, Intel Xeon).", "rev-vdW-DF2 single points in VASP, 2 runs (10 atoms): 642 to 818 s each on 8 vCPUs (AMD EPYC).", "optB86b-vdW relaxation in VASP, 5 runs (5 to 10 atoms): 87 to 698 s each on 8 vCPUs (AMD EPYC, Intel Xeon).", "optB86b-vdW relaxation in VASP, 5 runs (10 atoms): 502 to 754 s each on 16 vCPUs (AMD EPYC, Intel Xeon).", "optB86b-vdW single point and bands in VASP, 2 runs (10 atoms): 147 to 284 s each on 16 vCPUs (AMD EPYC).", "optB86b-vdW single points in VASP, 2 runs (10 atoms): 625 to 1,207 s each on 8 vCPUs (AMD EPYC).", "LDA relaxation in VASP, 5 runs (5 to 10 atoms): 66 to 726 s each on 8 vCPUs (AMD EPYC, Intel Xeon).", "LDA relaxation in VASP, 5 runs (10 atoms): 402 to 678 s each on 16 vCPUs (AMD EPYC).", "LDA single point and bands in VASP, 2 runs (10 atoms): 115 to 133 s each on 16 vCPUs (AMD EPYC).", "LDA single points in VASP, 2 runs (10 atoms): 475 to 680 s each on 8 vCPUs (AMD EPYC).", "HSE06-D3(BJ) single point in VASP, 4 runs (10 atoms): 779 to 1,828 s each on 32 vCPUs (AMD EPYC, Intel Xeon).", "r²SCAN+rVV10 single points with spin in VASP, 2 runs (10 atoms): 932 to 959 s each on 16 vCPUs (AMD EPYC, Intel Xeon).", "r²SCAN+rVV10 single points of the layers, together and alone, in VASP, 2 runs (10 atoms): 407 to 480 s each on 16 vCPUs (AMD EPYC, Intel Xeon).", "r²SCAN+rVV10 relaxation in VASP (10 atoms): 815 s on 32 vCPUs (AMD EPYC)."]}